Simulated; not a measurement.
{"formula": "ZnMoF6", "space_group": "C2/m", "property": "electronic permittivity and Born charges", "method": {"name": "HSE06 perturbation theory, with the ions held, on the structure from r²SCAN+U (U = 2.7 eV on Mo), in its magnetic order", "program": "dft", "known_error": "In our tests of HSE06 on 15 magnetic insulators, beside four in which it gave no value or didn't finish, the electronic permittivity was typically 6% from the measured one, and no crystal's mean error was much over 10%, except in two compounds of Eu, whose values were 20 and 51% too high, but no tested crystal had a moment on a 4d or 5d metal."}, "notes": ["The indices and the reflectance, at normal incidence, hold well below the gap and above the vibrations, and the polarisability is by Clausius and Mossotti's relation. A single permittivity is a mean over directions, and the single index and the reflectance follow from the mean electronic permittivity. The principal indices are listed lowest first, and the birefringence is their spread.", "Tensors have x along a and y in the plane of a and b, and a Born tensor is that of the atom at its site's listed position, with a row for each direction of the field. An element's sites are numbered in the structure's order.", "The remaining notes are on the crystal's structure and ground state.", "The gap in r²SCAN+U may be too narrow, but a U on Mo or W can also open a gap in a crystal that is really a metal.", "r²SCAN+U can choose the wrong magnetic order, or give one to a crystal that really has none.", "With a U, an order of the d orbitals can distort a crystal far more than it really does."], "caution": "Some of these results are doubtful; see the notes after them.", "structure": {"cell": {"a": 9.192, "b": 5.623, "c": 5.355, "beta": 124.73}, "sites": [["Zn", "2a", 0, 0, 0], ["Mo", "2d", 0, 0.5, 0.5], ["F", "4i", 0.248, 0, 0.1296], ["F", "8j", 0.0586, 0.2558, 0.3147]], "relaxed_in": "r²SCAN+U (U = 2.7 eV on Mo)", "starting_structure": "a calculated one from the Open Quantum Materials Database"}, "values": {"electronic_permittivity": 2.32, "refractive_index": 1.52, "principal_refractive_indices": [1.51, 1.525, 1.532], "birefringence": 0.022, "reflectance_below_the_gap": 0.043, "electronic_polarisability_Å3_per_formula_unit": 8.29, "electronic_permittivity_tensor": [[2.31, 0, -0.02], [0, 2.35, 0], [-0.02, 0, 2.29]], "born_charges_e": [{"site": "Zn", "mean": 2.66, "tensor": [[2.63, 0, -0.33], [0, 2.74, 0], [0.32, 0, 2.6]]}, {"site": "Mo", "mean": 4.43, "tensor": [[4.39, 0, -0.01], [0, 4.69, 0], [-0.6, 0, 4.2]]}, {"site": "F1", "mean": -1.15, "tensor": [[-1.47, 0, -0.76], [0, -0.59, 0], [-0.78, 0, -1.38]]}, {"site": "F2", "mean": -1.2, "tensor": [[-1.02, 0.63, 0.46], [0.64, -1.56, -0.66], [0.46, -0.67, -1.01]]}]}, "ground_state": {"method": "r²SCAN+U", "program": "dft", "energy_above_hull_meV_per_atom": 0, "magnetic_order": "ferromagnetic", "kind_of_order_is_decided_in_this_method": false}, "notes_on_the_results": {"notes": ["The structure's stability wasn't tested in HSE06. In r²SCAN+U a vibration at Γ is imaginary, at 36i cm⁻¹.", "The remaining notes are on the crystal's structure and ground state.", "The crystal's relaxation moved far from the starting structure.", "The crystal's relaxation began in space group Fm-3m with 8 atoms in the primitive cell, and didn't keep that symmetry.", "The magnetic order is undecided, since the lowest states are too close to rank with confidence.", "The gap depends on the order: in r²SCAN+U and on the same k-points, another state, with opposed spins and no net moment, has a gap that is 0.15 eV wider."]}, "run_times": {"this_property": ["HSE06 single point (8 atoms, 48 k-points, spin-polarised): 50 s on 16 vCPUs (Intel Xeon).", "HSE06 DFPT permittivity and Born charges with their ground state (8 atoms, 48 k-points, further k-points of its own for the field's response, spin-polarised): 4.0 min on 16 vCPUs (Intel Xeon).", "Together these used 78 vCPU-minutes."]}}